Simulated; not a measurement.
{"formula": "Na2TbMoO4(PO4)", "space_group": "Ibca", "property": "Bader charges", "method": {"name": "r²SCAN, with Bader's analysis of the density", "program": "our DFT code", "known_error": "In our tests on ten compounds of lanthanides with 4f in the core, our DFT code's charge on the lanthanide was 0.03 to 0.08 e higher than VASP's, and no other element's differed by more."}, "notes": ["Sites are numbered by element in the order of the structure's list, and are given only where an element's atoms differ by 0.05 e or more.", "A Bader charge is not an oxidation state: in a salt it's usually smaller, and in an alloy it also counts how the atoms share the space.", "Our own script averages the atoms' charges, and gives any maximum of the density on a bond between two like atoms of a non-metal or metalloid to those atoms.", "The remaining notes are on the crystal's structure and ground state.", "Tb is calculated as trivalent, with its 4f electrons held in the core, so their moment and levels are left out. Its PAW file is pslibrary's, regenerated with an added f projector that was set by agreement with VASP.", "Tb's filled 4f level can really lie above the anions' bands, and narrow the gap greatly.", "The gap in r²SCAN is usually too narrow, unless a real 4f level lies inside it."], "values": {"mean_charges_e": {"Na": 0.91, "Tb": 2.29, "Mo": 2.71, "P": 3.88, "O": -1.34}, "charges_of_unlike_sites_e": {"O1": -1.08, "O2": -1.57, "O3": -1.12, "O4": -1.58}, "mean_basin_volumes_Å3": {"Na": 9.9, "Tb": 13.0, "Mo": 11.2, "P": 2.7, "O": 17.4}}, "structure": {"cell": {"a": 6.921, "b": 12.119, "c": 17.91}, "sites": [["Na", "16f", 0.0096, 0.0498, 0.154], ["Tb", "8d", 0.25, 0.3209, 0], ["Mo", "8e", 0, 0.25, 0.3205], ["P", "8d", 0.25, 0.0684, 0], ["O", "16f", 0.0365, 0.1301, 0.7673], ["O", "16f", 0.0757, 0.1471, 0.0077], ["O", "16f", 0.2077, 0.2282, 0.3774], ["O", "16f", 0.238, 0.0072, 0.5687]], "relaxed_in": "r²SCAN", "starting_structure": "a calculated one from the Materials Project"}, "ground_state": {"method": "r²SCAN", "program": "our DFT code", "energy_above_hull_meV_per_atom": 23, "magnetic_order_without_4f_moments": "none"}, "run_times": {"this_property": ["Our DFT code, r²SCAN single point with Bader charges (52 atoms, 72 k-points): 48 s on 16 vCPUs (AMD EPYC)."]}}